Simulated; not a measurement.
{"reaction": "[Fe(OH)₄]⁻ + e⁻ ⇌ [Fe(OH)₄]²⁻", "what": "Reduction of Fe(III) with only water's ligands, at a net charge of −1, to Fe(II), with no proton", "about": "An equilibrium in water at 25 °C and infinite dilution, of the sort that decides what wet etches, cleans and polishes dissolve and keep in solution. A complex here has one central atom, and is given in its lowest form found, with whatever number of bound waters that has. Ions and ligands are crossed to fill series, so many of these species would really precipitate, polymerise or react further, or form too slowly to be seen, and none of that is considered.", "series": ["Reduction of M(III) with only water's ligands, at a net charge of −1, to M(II), with no proton", "Reduction of Fe(III) with only water's ligands, at a net charge of q, to Fe(II), with no proton"], "method": {"solvent": "There are two models of the water, both inside a continuum. The fuller one gives each solute 12 explicit outer waters, beyond any that are bound to its centre. The other has no outer waters. The continuum has no hydrogen bonds, and hydrates small or highly charged ions too weakly, so without outer waters a reaction that neutralises charge is often too favourable by many powers of ten.", "structures": "The learned potential OrbMol-v2, with a cheap continuum and corrections from DFT, searched the number of bound waters, the donors, the protons' places, the shape and the conformation. The lowest forms were then relaxed in B3LYP-D4 by PySCF, in C-PCM water with SMD's radii, with def2-SVP on H to F, def2-TZVP on heavier atoms (less the main groups' f functions), and diffuse functions on N, chalcogens and halogens. They were ranked by their free energy in ωB97M-V, the main method, less 8 kJ/mol for each bound water, which is our estimate of its gain from outer waters. The lowest was given outer waters, as were any close second and any likely form with one or two more bound waters, which may last only among outer ones. The lowest of those was then taken, by that method and the potential's vibrations, or by DFT's own where those were in doubt. It's used in every method. The model with no outer waters uses the form from which that cluster was begun, which needn't be its own lowest. Except under its clusters, a species is described below as it is with no outer waters.", "outer_waters": "The learned potential searched about 250 arrangements of the outer waters on that form, and B3LYP-D4 relaxed the whole of the likeliest cluster in which the solute keeps its protons and ligands. Its vibrations are from one-sided differences of DFT's forces, less the potential's estimate of their anharmonic error. A solute X has the chemical potential of X(H₂O)₁₂, less that of (H₂O)₁₂ at a twelfth of the liquid's concentration. One minimum so stands for the liquid's many arrangements. Bound waters may come off as it relaxes, which leaves more than 12 outer ones, and those further ones are subtracted at water's own chemical potential. The solute's conformation isn't searched again among the waters, so it may keep an inner hydrogen bond that they would really open. A free ligand, or an ion with only water's ligands, usually has the mean of two or three independent searches. Any CCSD(T) value with outer waters is ωB97M-V's, plus what CCSD(T) changes in the reaction without them, in which each proton is for this counted as H₃O⁺ less H₂O. There is none if a species has another form among the waters.", "free_energies": "All methods share the terms for nuclear motion: a rigid rotor with B3LYP-D4's unscaled harmonic vibrations, from differences of its forces, with Grimme's free-rotor entropy for modes under about 100 cm⁻¹. Small imaginary wavenumbers, which waters' nearly free turns often give, count as real. The terms include the spin's multiplicity and the symmetry number, which for a complex and its clusters is that of its donors on the nearest ideal polyhedron, halved if it's chiral and its ligand isn't. A linear complex has the whole molecule's, if that is larger. Other forms, conformers and orbital degeneracy aren't counted. Solutes are at 1 mol/L, and water is the pure liquid.", "stand_ins": "So it searched again, with a closed-shell element standing in for the centre, for the forms and outer waters of [Fe(OH)₄]⁻, and for the forms and outer waters of [Fe(OH)₄]²⁻. DFT relaxed both results with the real element, and the second was taken if it was clearly lower or a new form.", "energies": "Final energies are single points by PySCF, in the def2-TZVPD basis with density fitting, in SMD's continuum of water at 25 °C, with SMD18's radii for Br and I and at least 2 Å for each metal. Elements past Kr have def2's scalar-relativistic core potentials, and there is no other relativity, no spin–orbit coupling and no counterpoise correction. The second continuum is C-PCM, with 1.2 times the van der Waals radii (1.32 Å for H, and at least 2.4 Å for metals) and no surface tensions. The values in a vacuum are on the same structures. There most ions with two or more negative charges don't bind their last electrons, which only the basis holds in. Open shells are unrestricted. Several fillings of the centre's open shell were tried where its levels lie close.", "water": "With outer waters, a water molecule's chemical potential is the step from (H₂O)₁₂ to (H₂O)₁₃, by the means of about 16 searches of each. Without them, it's that of one molecule in the continuum, at 55.34 mol/L.", "protons": "With outer waters, the proton's chemical potential is calculated, as the step from (H₂O)₁₂ to H⁺(H₂O)₁₂. Without them it isn't calculated: its hydration free energy is −1112.5 kJ/mol, which Tissandier and colleagues derived from measurements (as given by Kelly, Cramer and Truhlar, J. Phys. Chem. B 111, 408).", "electrons": "The electron is at the standard hydrogen electrode, with H₂ gas at 1 bar calculated in the same method.", "properties": "Charges, spins and Wiberg's bond orders are of ωB97M-V's orbitals in SMD, in intrinsic atomic orbitals that are built on the free atoms' Hartree–Fock orbitals. The frontier levels are that calculation's too, where the lowest empty one is often a diffuse state, and the dipole is about the centre of mass.", "tests": "Of 464 species that were searched again with twice the starts, 13 came out over 14 kJ/mol lower with outer waters, which is 2.5 powers of ten in a constant, and 13 as much higher. The largest fall was 25 kJ/mol. Of 925 searches of outer waters on ions that had several, 1 ended over 25 kJ/mol above their middle one, or the lower of two. Such a stray is left out, but wouldn't be noticed in a complex with a ligand, which nearly always has only one. In 189 reactions with no outer waters, ωB97M-V/def2-QZVPPD was 2.9 kJ/mol from the main method on average (4.2% of their free energies' mean size). In 189 reactions with no outer waters, ωB97M-V by Psi4 was 0.9 kJ/mol from the main method on average (1.3% of their free energies' mean size).", "runs": "The runs below include those on rival forms, whose warnings needn't apply to the forms that are used."}, "results": [{"model": "with 12 outer waters", "equation": "[Fe(OH)₄]⁻ + e⁻ ⇌ [Fe(OH)₄]²⁻", "known_error": "Against 76 potentials that were measured, or follow from measured constants, ωB97M-V's values with 12 outer waters were 0.20 V off on average (34% of their mean size), with a mean error of +0.12. The other methods' average misses were: PBE0-D3(BJ) 0.19, r²SCAN-D4 0.31, CCSD(T) 0.08 (on 12). Between like-charged cases that differ only in the ion or the ligand, the 104 changes were off by 35% of their measured mean size, and 96% of the 83 of 0.2 V or more had the right sign. Within one oxidation state, the 46 changes were off by 14% of their measured mean size, and 100% of the 35 of 0.2 V or more had the right sign. The check of ωB97M-V, whose marks were 0.3 V, 50% and 85%, was passed. For the 4 with this case's charges, the mean error was +0.44. For the 5 with this ion, the mean error was +0.23, with a standard deviation of 0.18. For the 47 with only water's ligands, the mean error was +0.14, with a standard deviation of 0.27.", "scatter": "Independent searches of one solute's outer waters scatter by about 6 kJ/mol, which here is a standard deviation of about 0.05 in the value.", "standard potential against the hydrogen electrode, in V": {"ωB97M-V": -0.38, "PBE0-D3(BJ)": -0.46, "r²SCAN-D4": -0.95}, "agreement": "The 3 methods agree in sign, and span 0.57, or 150% of ωB97M-V's value. They share the structures and the model of the water, whose errors aren't in that spread."}, {"model": "with no outer waters", "equation": "[Fe(OH)₄]⁻ + e⁻ ⇌ [Fe(OH)₄]²⁻", "known_error": "Against 76 potentials that were measured, or follow from measured constants, ωB97M-V's values with no outer waters were 0.47 V off on average (83% of their mean size), with a mean error of +0.43. The other methods' average misses were: PBE0-D3(BJ) 0.36, r²SCAN-D4 0.27, LC-ωPBE-D3(BJ) 0.44, CCSD(T) 0.29 (on 12). Between like-charged cases that differ only in the ion or the ligand, the 104 changes were off by 29% of their measured mean size, and 99% of the 83 of 0.2 V or more had the right sign. Within one oxidation state, the 46 changes were off by 18% of their measured mean size, and 100% of the 35 of 0.2 V or more had the right sign. The check of ωB97M-V, whose marks were 0.3 V, 50% and 85%, was missed. For the 4 with this case's charges, the mean error was +0.18. For the 5 with this ion, the mean error was +0.36, with a standard deviation of 0.45. For the 47 with only water's ligands, the mean error was +0.43, with a standard deviation of 0.37.", "standard potential against the hydrogen electrode, in V": {"ωB97M-V": -0.85, "PBE0-D3(BJ)": -1.19, "r²SCAN-D4": -1.65, "LC-ωPBE-D3(BJ)": -0.93}, "agreement": "The 4 methods agree in sign, and span 0.80, or 94% of ωB97M-V's value. They share the structures and the model of the water, whose errors aren't in that spread.", "in_another_continuum": {"ωB97M-V in C-PCM": -1.23}}], "free_energy's_parts_kJ_per_mol, with H₂ as the reductant": {"ωB97M-V energy in a vacuum": 1881.4, "ωB97M-V SMD solvation": -660.2, "the protons' cited hydration": -1112.5, "B3LYP-D4 nuclear motion, with spin and symmetry": -26.5, "total with no outer waters": 82.2, "ωB97M-V change to the model with outer waters": -45.0, "total with 12 outer waters": 37.1}, "species": [{"species": "[Fe(OH)₄]⁻", "spin": "sextet", "spins_tried": ["sextet"], "ωB97M-V_⟨S²⟩": 8.759, "coordination_number": 4, "shape": "tetrahedral", "bonds_to_the_centre": [{"donor": "OH", "B3LYP-D4_lengths_Å": [1.894, 1.895, 1.895, 1.895], "ωB97M-V_bond_orders": [0.48, 0.48, 0.48, 0.48]}], "ωB97M-V_charges_e": {"Fe": 1.82, "OH, on average": -0.7}, "ωB97M-V_spin_on_the_centre": 4.21, "most_positive_proton": {"on": "O", "ωB97M-V_charge_e": 0.387, "B3LYP-D4_bond_length_Å": 0.969}, "ωB97M-V_levels_eV": {"highest filled": -9.892, "lowest empty": 0.549}, "ωB97M-V_dipole_D": 0.1, "ωB97M-V_SMD_solvation_energy_kJ_per_mol": -297.2, "B3LYP-D4_zero_point_energy_kJ_per_mol": 127.0, "B3LYP-D4_symmetric_stretch_of_the_bonds_to_the_centre_cm⁻¹": 543, "symmetry_number": 12, "searched": {"relaxations by the learned potential": 528, "constitutions ranked by DFT": 10, "forms that DFT began to relax": 14}, "B3LYP-D4_harmonic_wavenumbers_cm⁻¹": "112 123 130 142 164 165 171 188 211 512 513 531 543 624 628 630 633 3802 3802 3802 3805", "B3LYP-D4_atoms_Å": "Fe 0.000 0.000 0.000; O 1.642 0.869 0.369; O -1.452 1.216 -0.064; O 0.002 -0.824 -1.706; O -0.187 -1.266 1.398; H 1.702 1.792 0.080; H -1.882 1.400 0.784; H 0.872 -1.097 -2.036; H -0.692 -2.062 1.173", "its_clusters_with_outer_waters": [{"hydrogen_bonds_given_to_the_outer_waters": 4, "hydrogen_bonds_taken_from_them": 8, "ωB97M-V_charge_on_them_e": -0.43, "B3LYP-D4_bonds_to_the_centre_Å": {"OH": [1.893, 1.896, 1.897, 1.898]}, "ωB97M-V_chemical_potential_less_that_with_no_outer_waters_kJ_per_mol": -16.9}, {"hydrogen_bonds_given_to_the_outer_waters": 4, "hydrogen_bonds_taken_from_them": 6, "ωB97M-V_charge_on_them_e": -0.32, "B3LYP-D4_bonds_to_the_centre_Å": {"OH": [1.884, 1.887, 1.902, 1.91]}, "ωB97M-V_chemical_potential_less_that_with_no_outer_waters_kJ_per_mol": -8.1}, {"hydrogen_bonds_given_to_the_outer_waters": 4, "hydrogen_bonds_taken_from_them": 7, "ωB97M-V_charge_on_them_e": -0.38, "B3LYP-D4_bonds_to_the_centre_Å": {"OH": [1.886, 1.896, 1.897, 1.904]}, "ωB97M-V_chemical_potential_less_that_with_no_outer_waters_kJ_per_mol": -9.4}], "the_first_cluster's_B3LYP-D4_atoms_Å": "Fe 0.000 0.000 0.000; O 1.615 0.912 0.395; O -1.513 1.129 0.199; O -0.030 -0.587 -1.800; O -0.070 -1.451 1.220; H 1.731 1.764 -0.088; H -1.752 1.327 1.135; H 0.817 -0.978 -2.118; H -0.791 -2.100 1.043; O 1.750 3.269 -1.092; H 0.773 3.302 -1.275; H 1.937 4.066 -0.574; O -2.342 -2.025 -1.920; H -2.931 -1.249 -1.794; H -1.446 -1.603 -1.949; O -2.179 -3.155 0.553; H -2.279 -2.803 -0.371; H -1.912 -4.080 0.443; O -2.049 1.550 2.915; H -1.338 0.943 3.253; H -1.774 2.436 3.195; O -1.434 1.115 -3.402; H -2.306 0.971 -2.984; H -0.850 0.496 -2.893; O 2.205 1.191 2.990; H 2.022 1.100 2.012; H 3.029 0.703 3.138; O -0.936 3.163 -1.523; H -1.062 2.603 -2.322; H -1.178 2.532 -0.798; O -3.492 0.485 -1.489; H -4.360 0.775 -1.173; H -2.834 0.754 -0.788; O 2.246 -2.725 1.645; H 1.368 -2.266 1.518; H 2.466 -2.593 2.579; O -0.101 -0.223 3.647; H -0.143 -0.753 2.809; H 0.741 0.278 3.543; O 2.470 -1.634 -2.510; H 2.911 -1.450 -1.639; H 2.450 -2.600 -2.582; O 3.532 -0.957 -0.081; H 2.906 -0.202 0.069; H 3.199 -1.640 0.547"}, {"species": "[Fe(OH)₄]²⁻", "spin": "quintet", "spins_tried": ["quintet"], "ωB97M-V_⟨S²⟩": 6.009, "coordination_number": 4, "shape": "tetrahedral", "bonds_to_the_centre": [{"donor": "OH", "B3LYP-D4_lengths_Å": [2.022, 2.023, 2.023, 2.024], "ωB97M-V_bond_orders": [0.29, 0.29, 0.29, 0.29]}], "ωB97M-V_charges_e": {"Fe": 1.33, "OH, on average": -0.83}, "ωB97M-V_spin_on_the_centre": 3.72, "most_positive_proton": {"on": "O", "ωB97M-V_charge_e": 0.359, "B3LYP-D4_bond_length_Å": 0.967}, "ωB97M-V_levels_eV": {"highest filled": -6.784, "lowest empty": 0.907}, "ωB97M-V_dipole_D": 3.61, "ωB97M-V_SMD_solvation_energy_kJ_per_mol": -957.5, "B3LYP-D4_zero_point_energy_kJ_per_mol": 120.0, "B3LYP-D4_symmetric_stretch_of_the_bonds_to_the_centre_cm⁻¹": 421, "symmetry_number": 12, "searched": {"relaxations by the learned potential": 528, "constitutions ranked by DFT": 17, "forms that DFT began to relax": 16}, "B3LYP-D4_harmonic_wavenumbers_cm⁻¹": "60 64 79 100 105 123 167 170 210 347 395 403 421 532 561 567 578 3791 3792 3793 3811", "B3LYP-D4_atoms_Å": "Fe 0.000 0.000 0.000; O 1.175 -0.753 -1.465; O 0.011 -1.368 1.490; O -1.961 0.334 -0.371; O 0.781 1.799 0.494; H 2.108 -0.773 -1.206; H -2.165 0.396 -1.315; H 0.910 2.362 -0.283; H -0.471 -2.173 1.250", "forms_compared_with_outer_waters": {"about": "Each is from its own search, and as DFT left it. Their free energies are by ωB97M-V and the learned potential's vibrations, and are unsure by about 10 kJ/mol. ", "forms": [{"form": "[Fe(OH)₄]²⁻", "spin": "quintet", "shape": "tetrahedral", "donors": {"OH": 4}, "free_energy_kJ_per_mol": 0}, {"form": "[Fe(OH)₄(H₂O)]²⁻", "spin": "quintet", "shape": "trigonal bipyramidal", "donors": {"OH": 4, "H₂O": 1}, "free_energy_kJ_per_mol": 7}]}, "its_clusters_with_outer_waters": [{"hydrogen_bonds_given_to_the_outer_waters": 4, "hydrogen_bonds_taken_from_them": 8, "ωB97M-V_charge_on_them_e": -0.82, "B3LYP-D4_bonds_to_the_centre_Å": {"OH": [1.988, 2.012, 2.038, 2.049]}, "ωB97M-V_chemical_potential_less_that_with_no_outer_waters_kJ_per_mol": -65.0}, {"hydrogen_bonds_given_to_the_outer_waters": 2, "hydrogen_bonds_taken_from_them": 8, "ωB97M-V_charge_on_them_e": -0.86, "B3LYP-D4_bonds_to_the_centre_Å": {"OH": [2.009, 2.01, 2.021, 2.032]}, "ωB97M-V_chemical_potential_less_that_with_no_outer_waters_kJ_per_mol": -62.2}], "the_first_cluster's_B3LYP-D4_atoms_Å": "Fe 0.000 0.000 0.000; O 1.246 -1.415 -0.775; O -0.521 -0.554 1.837; O -1.568 -0.069 -1.318; O 0.803 1.842 -0.111; H 2.178 -1.291 -0.522; H -1.230 -0.493 -2.124; H 0.876 2.175 -1.023; H -0.940 -1.433 1.870; O -3.410 -1.529 -0.195; H -2.708 -0.969 -0.673; H -3.907 -1.972 -0.898; O 3.979 -0.807 0.178; H 3.676 0.039 0.593; H 4.144 -1.401 0.926; O -1.855 -3.171 1.412; H -1.085 -3.423 0.848; H -2.439 -2.643 0.817; O 0.222 2.905 -2.838; H -0.688 2.821 -2.455; H 0.368 3.859 -2.922; O -1.926 1.439 2.901; H -1.454 0.650 2.497; H -1.318 1.721 3.618; O 0.156 2.077 4.730; H 0.043 1.744 5.633; H 0.714 1.392 4.271; O -2.229 2.463 -1.645; H -2.025 2.813 -0.749; H -2.022 1.479 -1.559; O 0.387 -3.775 -0.100; H 0.746 -2.863 -0.377; H 0.183 -4.231 -0.929; O -1.237 3.256 0.888; H -1.561 2.664 1.608; H -0.426 2.778 0.545; O 2.945 1.479 1.269; H 2.139 1.709 0.684; H 3.443 2.300 1.395; O 1.537 0.200 3.334; H 0.773 -0.164 2.794; H 2.092 0.675 2.676; O 0.421 -1.386 -3.272; H 0.807 -1.421 -2.341; H 0.283 -2.311 -3.520"}], "run_times": ["a search by a learned potential (OrbMol-v2, with a cheap continuum), with single points by B3LYP-D4 in C-PCM water in PySCF, 3 runs (3 to 12 atoms): 18 to 141 s each on 8 vCPUs (AMD EPYC).", "relaxation of the likeliest forms by B3LYP-D4 in C-PCM water, in PySCF, 5 runs (3 to 9 atoms): 17 to 884 s each on 4 vCPUs (AMD EPYC, Intel Xeon).", "a search by a learned potential (OrbMol-v2, with a cheap continuum), with single points and forces by B3LYP-D4 in C-PCM water in PySCF, 2 runs (15 atoms): 93 to 291 s each on 8 vCPUs (AMD EPYC).", "relaxation of the likeliest forms by B3LYP-D4 in C-PCM water, in PySCF, 5 runs (9 to 15 atoms): 93 to 462 s each on 8 vCPUs (AMD EPYC, Intel Xeon).", "a search by a learned potential (OrbMol-v2, with a cheap continuum and a closed-shell stand-in for the centre), with single points by B3LYP-D4 in C-PCM water in PySCF, 2 runs (9 atoms): 61 to 87 s each on 8 vCPUs (AMD EPYC).", "a search by a learned potential (OrbMol-v2, with a cheap continuum and a closed-shell stand-in for the centre), with single points and forces by B3LYP-D4 in C-PCM water in PySCF, 2 runs (15 atoms): 111 to 182 s each on 8 vCPUs (AMD EPYC, Intel Xeon).", "vibrations by B3LYP-D4 in C-PCM water, in PySCF, 5 runs (2 to 9 atoms): 5 to 227 s each on 4 vCPUs (AMD EPYC).", "def2-TZVPD single points in PySCF, in four functionals in SMD water, and in ωB97M-V also in C-PCM and a vacuum, 10 runs (2 to 9 atoms): 5 to 229 s each on 4 vCPUs (AMD EPYC, Intel Xeon).", "a search for forms with more bound waters by a learned potential (OrbMol-v2, with a cheap continuum), with single points by B3LYP-D4 in C-PCM water in PySCF, 2 runs (15 atoms): 72 to 73 s each on 8 vCPUs (AMD EPYC, Intel Xeon).", "a search of outer waters by a learned potential (OrbMol-v2, with a cheap continuum), 7 runs (45 to 48 atoms): 626 to 790 s each on 32 vCPUs (AMD EPYC, Intel Xeon).", "relaxation with outer waters by B3LYP-D4 in C-PCM water, in PySCF, 14 runs (45 to 48 atoms): 570 to 2,201 s each on 16 vCPUs (AMD EPYC, Intel Xeon).", "a search of outer waters by a learned potential (OrbMol-v2, with a cheap continuum), with a closed-shell stand-in for the centre, 7 runs (45 to 48 atoms): 668 to 1,128 s each on 32 vCPUs (AMD EPYC, Intel Xeon).", "vibrations with outer waters by B3LYP-D4 in C-PCM water, in PySCF, 10 runs (45 atoms): 1,259 to 1,733 s each on 32 vCPUs (AMD EPYC, Intel Xeon).", "def2-TZVPD single points in PySCF, in three functionals in SMD water, 7 runs (45 to 48 atoms): 723 to 1,245 s each on 16 vCPUs (AMD EPYC).", "relaxation by B3LYP-D4 in C-PCM water, in PySCF (2 atoms): 17 s on 4 vCPUs (AMD EPYC)."]}